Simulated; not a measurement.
{"formula": "KHF2", "space_group": "I4/mcm", "property": "relaxed structure and ground state", "method": {"name": "HSEsol", "program": "dft", "in_general": "The crystal is relaxed with density functional theory in a plane-wave PAW code, using HSEsol, a hybrid of PBEsol with a quarter of exact exchange at short range, with spin. DFT starts from a learned potential's guess (PET-MAD or PET-OMat) where that lies near the starting structure, and from the starting structure too where the guess goes far. A few collinear magnetic orders are tried wherever a moment survives, and the relaxation keeps the starting symmetry unless such an order lowers it. All this is at 0 K, for perfectly ordered crystals, without zero-point energy, spin–orbit coupling, a Hubbard U or long-range dispersion forces. Here r²SCAN relaxes each crystal first and searches its magnetic orders. HSEsol then relaxes it again on a coarser k-mesh, and its energy is corrected to the usual mesh by the change that r²SCAN shows between the two. In HSE06, where we tested it, that leaves an error of about 2 meV per atom in an insulator, and up to 20 in a metal. Where both functionals give a crystal no moments and a gap of over 0.15 eV, and r²SCAN shows that the coarser mesh displaces its structure, that is corrected in the same way.", "caveats": ["HSEsol keeps HSE06's screening length, which HSE06's authors chose partly by its agreement with 13 solids' measured band gaps, and this crystal may have been among them."]}, "structure": {"cell": {"a": 5.595, "c": 6.719}, "sites": [["K", "4a", 0, 0, 0.25], ["H", "4d", 0, 0.5, 0], ["F", "8h", 0.1428, 0.6428, 0]], "relaxed_in": "HSEsol", "starting_structure": "a measured one from the Crystallography Open Database", "before_relaxation": {"space_group": "I4/mcm", "cell": {"a": 5.67, "c": 6.81}, "sites": [["K", "4a", 0, 0, 0.25], ["H", "4d", 0, 0.5, 0], ["F", "8h", 0.1408, 0.6408, 0]]}}, "values": {"volume_Å3_per_atom": 13.15, "density_g_per_cm3": 2.47, "formation_energy_eV_per_atom": -2.396, "band_gap_eV": 9.35, "least_direct_gap_eV": 9.35, "magnetic_order": "none"}, "measured": ["Measured at an unlisted temperature: a = 5.670 Å and c = 6.810 Å (Peterson and Levy, The Journal of Chemical Physics, 1952; COD 1009029). The relaxed volume is 3.9% smaller. In the measured cell, the relaxed fractional coordinates put every atom within 0.02 Å of its measured place."], "notes_on_the_results": {"notes": ["Relaxed KHF₂: space group I4/mcm, 8 atoms in the primitive cell, 13.15 Å³ per atom, 2.47 g/cm³", "Neighbours: K has 8 F at 2.73 Å [KF₈ square antiprism]. H has 2 F at 1.13 Å (180° apart). F has 1 H at 1.13 Å and 4 K at 2.73 Å. The shortest K–K distance is 3.36 Å.", "Formation energy: −2.396 eV per atom, from bcc K (space group Im-3m), H₂ molecules and F₂ molecules.", "Magnetism: no moments.", "r²SCAN had relaxed the crystal to 13.26 Å³ per atom.", "Band gap (HSEsol): 9.35 eV, direct, at Γ. The valence bands are as high at a point near k = (0.08, 0.08, 0), to within 0.01 eV. On this structure r²SCAN's gap is 8.04 eV, from the zone-boundary point k = (0, 0, 1) to Γ, and its least direct gap is 8.09 eV. Here k is in the reciprocal axes of the conventional cell."]}, "run_times": {"this_calculation": ["r²SCAN single point, 4 runs (8 atoms): from 2 s (3×3×3 k-mesh) to 6 s (5×5×5 k-mesh, spin-polarised) on 4 vCPUs, summing to 15 s.", "r²SCAN relaxation (8 atoms, 5×5×5 k-mesh, 3 steps): 3 s on 4 vCPUs (AMD EPYC).", "HSEsol relaxation (8 atoms, 3×3×3 k-mesh, 4 steps): 15 s on 16 vCPUs (AMD EPYC).", "r²SCAN single point with band energies, 2 runs (8 atoms, 5×5×5 k-mesh): 2 s (bands at 60 k-points) and 2 s (bands at 6 k-points) on 4 vCPUs (AMD EPYC).", "HSEsol single point with band energies, 2 runs (8 atoms, 75 k-points): 7 s (bands at 1 k-point) and 7 s (bands at 2 k-points) on 16 vCPUs (AMD EPYC).", "Together these used 9.2 vCPU-minutes."]}}